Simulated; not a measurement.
{"formula": "Ge8Te7Se", "space_group": "R3m", "property": "Raman spectrum", "method": {"name": "harmonic modes at Γ, from force constants by displacements in r²SCAN+rVV10, and Born charges and Raman tensors by perturbation theory in r²SCAN, with Placzek's formula for a powder's areas at 532 nm and 300 K, off resonance", "program": "The DFT code, with our own scripts for the modes, their symmetries and their areas", "known_error": "In our tests on 40 insulators, half of 110 measured Raman lines were met within 1.4%, and nine in ten within 7%."}, "notes": ["Strongest means of largest area. Widths aren't calculated, and a narrow line may stand taller.", "Only a few kinds of bond are examined in naming a mode's motion, so it may also stretch others.", "Polar modes are given at their transverse frequencies, with only the Raman area that is scattered within about 15 cm⁻¹ of those. Their longitudinal and oblique waves scatter at other frequencies, and are left out of the lines, the total and the shares.", "The values leave out spin–orbit coupling."], "caution": "Some of these results are doubtful; see the notes after them.", "structure": {"cell": {"a": 8.284, "c": 21.624}, "sites": [["Ge", "3a", 0, 0, 0], ["Ge", "3a", 0, 0, 0.4993], ["Ge", "9b", 0.1585, 0.8415, 0.8318], ["Ge", "9b", 0.1654, 0.8346, 0.334], ["Te", "3a", 0, 0, 0.2663], ["Te", "9b", 0.1665, 0.8335, 0.0991], ["Te", "9b", 0.1666, 0.8334, 0.5991], ["Se", "3a", 0, 0, 0.7716]], "relaxed_in": "r²SCAN+rVV10", "starting_structure": "an ordered model of a disordered alloy, made by putting other elements into a structure from the Materials Project or the Crystallography Open Database and relaxing it with the learned potential PET-OMat"}, "values": {"lines_allowed_by_symmetry": 26, "strongest_line_cm-1": null, "strongest_line_percent_of_area": null, "strongest_line_efficiency_1e-9_per_cm_per_sr": null, "total_efficiency_1e-9_per_cm_per_sr": null, "lines": [{"frequency_cm-1": 57, "symmetry": "E", "area_percent_of_strongest": null, "kinetic_energy_and_motion": "Ge 51%, Te 46%"}, {"frequency_cm-1": 59, "symmetry": "E", "area_percent_of_strongest": null, "kinetic_energy_and_motion": "Te 64%, Ge 36%"}, {"frequency_cm-1": 61, "symmetry": "A1", "area_percent_of_strongest": null, "kinetic_energy_and_motion": "Te 54%, Ge 36%"}, {"frequency_cm-1": 62, "symmetry": "E", "area_percent_of_strongest": null, "kinetic_energy_and_motion": "Ge 46%, Te 44%"}, {"frequency_cm-1": 77, "symmetry": "E", "area_percent_of_strongest": null, "kinetic_energy_and_motion": "Te 51%, Ge 48%"}, {"frequency_cm-1": 80, "symmetry": "A1", "area_percent_of_strongest": null, "kinetic_energy_and_motion": "Te 54%, Ge 39%"}, {"frequency_cm-1": 84, "symmetry": "E", "area_percent_of_strongest": null, "kinetic_energy_and_motion": "Te 47%, Ge 43%"}, {"frequency_cm-1": 84, "symmetry": "A1", "area_percent_of_strongest": null, "kinetic_energy_and_motion": "Ge 36%, Te 34%, Se 30%"}, {"frequency_cm-1": 91, "symmetry": "A1", "area_percent_of_strongest": null, "kinetic_energy_and_motion": "Te 67%, Ge 26%"}, {"frequency_cm-1": 93, "symmetry": "E", "area_percent_of_strongest": null, "kinetic_energy_and_motion": "Te 67%, Ge 33%"}, {"frequency_cm-1": 95, "symmetry": "E", "area_percent_of_strongest": null, "kinetic_energy_and_motion": "Te 50%, Ge 50%; stretches Ge–Te"}, {"frequency_cm-1": 99, "symmetry": "E", "area_percent_of_strongest": null, "kinetic_energy_and_motion": "Ge 58%, Te 40%; stretches Ge–Te"}, {"frequency_cm-1": 101, "symmetry": "A1", "area_percent_of_strongest": null, "kinetic_energy_and_motion": "Ge 52%, Te 44%"}, {"frequency_cm-1": 107, "symmetry": "E", "area_percent_of_strongest": null, "kinetic_energy_and_motion": "Ge 46%, Te 38%, Se 16%; stretches Ge–Te"}, {"frequency_cm-1": 118, "symmetry": "A1", "area_percent_of_strongest": null, "kinetic_energy_and_motion": "Ge 63%, Te 35%; stretches Ge–Te"}, {"frequency_cm-1": 119, "symmetry": "E", "area_percent_of_strongest": null, "kinetic_energy_and_motion": "Ge 67%, Te 27%; stretches Ge–Te"}, {"frequency_cm-1": 140, "symmetry": "E", "area_percent_of_strongest": null, "kinetic_energy_and_motion": "Te 56%, Ge 43%"}, {"frequency_cm-1": 142, "symmetry": "A1", "area_percent_of_strongest": null, "kinetic_energy_and_motion": "Ge 57%, Te 43%; stretches Ge–Te"}, {"frequency_cm-1": 143, "symmetry": "A1", "area_percent_of_strongest": null, "kinetic_energy_and_motion": "Te 55%, Ge 45%"}, {"frequency_cm-1": 144, "symmetry": "E", "area_percent_of_strongest": null, "kinetic_energy_and_motion": "Ge 56%, Te 27%, Se 18%; stretches Ge–Te"}, {"frequency_cm-1": 145, "symmetry": "E", "area_percent_of_strongest": null, "kinetic_energy_and_motion": "Ge 55%, Te 44%"}, {"frequency_cm-1": 157, "symmetry": "E", "area_percent_of_strongest": null, "kinetic_energy_and_motion": "Ge 47%, Te 27%, Se 27%"}, {"frequency_cm-1": 161, "symmetry": "A1", "area_percent_of_strongest": null, "kinetic_energy_and_motion": "Ge 61%, Te 25%; stretches Ge–Te"}, {"frequency_cm-1": 182, "symmetry": "E", "area_percent_of_strongest": null, "kinetic_energy_and_motion": "Ge 84%, Te 15%"}, {"frequency_cm-1": 184, "symmetry": "A1", "area_percent_of_strongest": null, "kinetic_energy_and_motion": "Ge 80%, Te 16%"}, {"frequency_cm-1": 191, "symmetry": "A1", "area_percent_of_strongest": null, "kinetic_energy_and_motion": "Ge 69%, Se 17%"}], "optical_modes_by_where_symmetry_allows_them": {"Raman and infrared": "11A1 + 15E", "neither Raman nor infrared": "4A2"}, "mean_electronic_permittivity": 34.89}, "ground_state": {"method": "r²SCAN+rVV10", "program": "dft", "energy_above_hull_meV_per_atom": 37, "magnetic_order": "none"}, "notes_on_the_results": {"notes": ["In r²SCAN+rVV10 the least direct gap is only 0.49 eV, under our limit of 0.7 eV, below which a response of third order depends strongly on the gap, and may not be converged. So the lines' areas are unsettled, and nothing that rests on them counts as a value.", "By the unsettled areas, the line of largest area, at 95 cm⁻¹ and of symmetry E, has an efficiency of 1799369 × 10⁻⁹ per cm and steradian, and 42% of the area of all the transverse lines. Together, they have 4293435 × 10⁻⁹ per cm and steradian.", "With a least direct gap of only 0.49 eV in r²SCAN+rVV10, the Raman strengths are rough, and in our test a gap of 1.2 eV gave ZnO the wrong strongest line. They grow fast as a gap narrows, so any error in the gap shows in them, and a laser of 2.33 eV that is near the real gap, or above it, gives other strengths, by resonance.", "A separate calculation of its harmonic spectrum, by frozen waves, found no imaginary mode at its own wavevectors.", "The remaining notes are on the crystal's structure and ground state.", "In r²SCAN+rVV10, a gap as narrow as this crystal's is often half the real one, or less."]}, "run_times": {"this_property": ["r²SCAN+rVV10 finite-difference Γ-point phonons with their ground state (16 atoms, 98 k-points): 5.4 min on 16 vCPUs (AMD EPYC).", "r²SCAN DFPT permittivity and Born charges with their ground state (16 atoms, 98 k-points, 9×9×9 k-mesh for the density and further k-points of its own for the field's response): 27 s on one H100 GPU.", "r²SCAN DFPT Raman tensors and χ⁽²⁾ with their ground state (16 atoms, 3×3×3 k-mesh, 7×7×7 k-mesh for the density and further k-points of its own for the field's response): 47 min on 16 vCPUs (AMD EPYC).", "Together these used 14 vCPU-hours and 27 s of an H100."]}}